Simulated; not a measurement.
{"formula": "CrMnRh2", "space_group": "P4/mmm", "property": "magnetic ground state among collinear orders", "method": {"name": "r²SCAN", "program": "dft", "known_error": "On metals of V to Ni other than oxides and halides in our tests, it told rightly whether a magnet has a net moment or is an antiferromagnet in 82 of 96, made strong magnets' net moments 14% too large on average, and gave moments to 13 of 22 that have no magnetic order. Its competing phases and elements may have used one too. Put on one zero, their energies agreed within 0.13 meV per atom in nine of ten, but about one magnetic run in fifty ended in another state."}, "notes": ["The moments are spins alone, and a site's is that within a sphere whose radius is about 0.4 of its atom's shortest bond.", "Moments that are too large can reverse the polarisation's sign, as they do in iron.", "In our tests r²SCAN made most magnetic metals' net moments too large, a few by over half. A weak moment can be several times too large, and even a large one may not be real."], "caution": "Some of these results are doubtful; see the notes after them.", "values": {"magnetic_order": "ferrimagnetic", "kind_of_order_is_decided_in_this_method": true, "net_moment_μB_per_formula_unit": 0.72, "magnetisation_T": 0.15, "site_moments_μB": {"Cr": -2.99, "Mn": 3.63, "Rh": 0.13}, "spin_polarisation_at_fermi_level_percent": -6, "list_of_orders": [{"order": "the ground state's order (spins opposed in all of the Cr–Mn pairs at 2.74 Å and none of the Cr–Cr pairs at 3.64 Å)", "energy_meV_per_magnetic_atom": -411}, {"order": "spins opposed in half of the Cr–Mn pairs at 2.74 Å and all of the Cr–Cr pairs at 3.64 Å", "energy_meV_per_magnetic_atom": -237}, {"order": "spins opposed in all of the Cr–Mn pairs at 2.74 Å and all of the Cr–Cr pairs at 3.64 Å", "energy_meV_per_magnetic_atom": -231}, {"order": "parallel spins", "energy_meV_per_magnetic_atom": 0}]}, "structure": {"cell": {"a": 3.871, "c": 3.636}, "sites": [["Cr", "1a", 0, 0, 0], ["Mn", "1c", 0.5, 0.5, 0], ["Rh", "2e", 0, 0.5, 0.5]], "relaxed_in": "r²SCAN", "starting_structure": "a calculated one from the Alexandria database"}, "ground_state": {"method": "r²SCAN", "program": "dft", "energy_above_hull_meV_per_atom": 0}, "notes_on_the_results": {"notes": ["By their coarse meshes of k-points, the list's energies can be several meV off.", "The polarisation is averaged over about 0.1 eV, and is negative since it favours the minority spin.", "Spins are opposed in all of the Cr–Mn pairs at 2.74 Å and in none of the Cr–Cr pairs at 3.64 Å.", "This is the lowest state found from 24 collinear starts. The list's distances and energies, per Cr or Mn atom, are from rougher runs with fewer k-points, on one structure close to the final one. With the two compared states relaxed and with the full k-points, this state lies 127 meV per Cr or Mn atom below parallel spins. The list leaves out further states, from −136 up."]}}